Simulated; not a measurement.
{"formula": "BaAg6Sn6", "space_group": "Immm", "property": "Bader charges", "method": {"name": "r²SCAN, with Bader's analysis of the density", "program": "our DFT code", "known_error": "In our tests on over 100 crystals, our DFT code's and VASP's mean charges of an element differed by 0.01 e in the median, and by about 0.3 e at most, in perchlorates, where our DFT code's match a calculation with all the electrons."}, "notes": ["Sites are numbered by element in the order of the structure's list, and are given only where an element's atoms differ by 0.05 e or more.", "A Bader charge is not an oxidation state: in a salt it's usually smaller, and in an alloy it also counts how the atoms share the space.", "Our own script averages the atoms' charges, and gives any maximum of the density on a bond between two like atoms of a non-metal or metalloid to those atoms.", "Electrons between the atoms, as in an electride, count as an atom's unless the density has a maximum there.", "The values leave out spin–orbit coupling.", "The remaining notes are on the crystal's structure and ground state.", "r²SCAN puts grey tin, the reference for Sn, about 0.1 eV per atom too far below white tin, the metal (against the real difference in Mehl et al., arXiv:2010.07168). So a metal's formation energy can be about 0.1 eV too high for each Sn atom, as our fit to measured intermetallics also finds, with a wide scatter. That changes its energy above the hull only where elemental Sn is a competing phase."], "values": {"mean_charges_e": {"Ba": 1.18, "Ag": -0.2, "Sn": 0.0}, "charges_of_unlike_sites_e": {"Sn1": -0.04, "Sn2": 0.11, "Sn3": -0.05}, "mean_basin_volumes_Å3": {"Ba": 26.1, "Ag": 20.2, "Sn": 25.4}}, "structure": {"cell": {"a": 6.043, "b": 9.708, "c": 10.209}, "sites": [["Ba", "2a", 0, 0, 0], ["Ag", "4h", 0, 0.2608, 0.5], ["Ag", "8k", 0.25, 0.25, 0.25], ["Sn", "4g", 0, 0.3503, 0], ["Sn", "4i", 0, 0, 0.3461], ["Sn", "4j", 0.5, 0, 0.1814]], "relaxed_in": "r²SCAN", "starting_structure": "a calculated one from the Alexandria database"}, "ground_state": {"method": "r²SCAN", "program": "our DFT code", "energy_above_hull_meV_per_atom": 83, "magnetic_order": "none"}, "run_times": {"this_property": ["Our DFT code, r²SCAN single point with Bader charges (13 atoms, 320 k-points): 22 s on 16 vCPUs (Intel Xeon)."]}}